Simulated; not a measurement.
{"formula": "Cu4Au3Zn", "space_group": "Immm", "property": "optical response and colour of a metal", "method": {"name": "r²SCAN", "program": "dft", "known_error": "In our tests on 21 metals, its reflectance near 633 nm missed the measured one by 4 percentage points in the median, but by 19 to 28 in copper, TiN and AuAl₂, and in an earlier test by 38 in VN."}, "notes": ["The spectrum is that of independent particles, without local fields or spin–orbit coupling. The free electrons' damping isn't calculated, but taken as 0.1 eV. The transitions between bands are smeared by 0.1 eV, and their lifetimes, which would smooth peaks and dips, are left out.", "A reflectance is a flat surface's at normal incidence, and the colour is that of its mirror reflection in daylight. They and ε are means over polarisations. The film is free-standing and has that mean ε, and the sunlight is AM1.5G. The sphere is far smaller than the wavelength, and a value for a range is a mean over photon energy.", "r²SCAN puts the filled d bands of Cu and Au too high, so any transitions from them begin too low, in a true metal by some tenths of an eV.", "The lowest plasmon is taken as the first energy at which ε₁ rises through zero with an ε₂ under 2, or under 5 if that zero is sharp."], "structure": {"cell": {"a": 3.63, "b": 3.928, "c": 15.777}, "sites": [["Cu", "4i", 0, 0, 0.2469], ["Cu", "4j", 0.5, 0, 0.1346], ["Au", "2a", 0, 0, 0], ["Au", "4j", 0.5, 0, 0.3681], ["Zn", "2c", 0.5, 0.5, 0]], "relaxed_in": "r²SCAN", "starting_structure": "a calculated one from the Alexandria database"}, "values": {"unscreened_plasma_energy_of_free_electrons_eV": 7.44, "least_unscreened_plasma_energy_over_polarisations_eV": 7.29, "polarisation_of_plasmon_and_onset": "none, as they are those of the mean ε", "lowest_plasmon_eV": null, "interband_onset_eV": null, "reflectance_percent": {"450 nm": 53, "550 nm": 67, "633 nm": 78, "650 nm": 80}, "permittivity_at_633_nm": {"ε1": -13, "ε2": 7.2}, "interband_ε2": {"0.5 eV": 86, "0.75 eV": 42, "1 eV": 38, "1.25 eV": 14, "1.5 eV": 7.0, "2 eV": 6.6, "3 eV": 7.5, "5 eV": 4.8}, "plasmonic_quality_−ε1/ε2_at_633_nm": 1.8, "colour_CIELAB": {"L*": 86, "a*": 2, "b*": 14, "C*": 14}, "sunlight_absorbed_by_an_opaque_piece_percent": 21, "daylight_through_a_10_nm_film_percent": 42, "width_of_hyperbolic_range_eV": 0.0, "absorption_of_a_small_sphere_in_water_um2_per_um3": {"400 to 700 nm": 28, "700 to 1350 nm": 1.5}, "mean_interband_ε2_from_800_to_2500_nm": 33}, "ground_state": {"method": "r²SCAN", "program": "dft", "energy_above_hull_meV_per_atom": 3, "magnetic_order": "none"}, "notes_on_the_results": {"notes": ["The free electrons' plasma energy is 7.44 eV (7.6 along a, 7.3 along b and 7.5 along c). The mean ε₁ first rises through zero at 8.41 eV, but with an ε₂ of 2.9 that is too damped to count as a plasmon. With such a loss a zero counts only if its width is under a fifth of its energy, and this one's width is more than that energy. The mean ε has no plasmon up to 22 eV.", "Up to 8 eV, the mean ε₂ of the transitions between bands has a local peak of 8.2 at 3.2 eV. It is already over 1 at 0.3 eV, the lowest energy that is looked at, so no onset is given.", "At 633 nm, depending on the polarisation, it reflects 76% along a, 78% along b and 81% along c, a contrast of 4 points by the unrounded values.", "The absorption of a small sphere of it in water has no strong, clear peak between 0.5 and 5 eV, but rises to 87 μm² per μm³ by 5 eV. The sphere's plasmon needs ε₁ near −3.5 and a small ε₂.", "From 7.60 eV to 7.75 eV, ε₁ is negative for one polarisation and positive for another. But to count as hyperbolic it has to be larger in size than ε₂ in both, and no such range is 0.05 eV wide. Within that stretch it comes nearest at 7.65 eV, where ε is −0.43 + 3.2i along a, −0.15 + 3.4i along b and 0.01 + 3.3i along c."]}, "run_times": {"this_property": ["r²SCAN single point with independent-particle optics (8 atoms, 512 k-points, 112 bands, k·p interpolation between the k-points): 84 s on 4 vCPUs (AMD EPYC)."]}}